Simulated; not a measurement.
{"series": "Responses to fields and strains: ZnO with 12 X on cation sites, in a cell of 48 formula units, as a film at +3% strain", "what_changes": "the element X", "about": "These values are gathered from the members' own records, and the series may have further members that aren't given here. A pair of members is compared in the methods that have both. The methods disagree on it if two put it in opposite orders, each by more than any stated margin, and it's otherwise too close to tell if one is within that margin. Signs are counted likewise. A percentage is null where the mean size is within the margin. Agreement between methods doesn't show that they're right.", "quantities": [{"quantity": "the wurtzite phase's static permittivity along c", "methods_and_checks": ["DFT, for one domain at 0 K, from structures that the learned potential PET-MAD proposed. Each functional has its own relaxations. Against measurements, the static permittivity of stress-free cells in r²SCAN+rVV10 had errors of +12 to +18% (2 values) in ZnO and its alloys."], "members": [{"member": "Be", "r²SCAN+rVV10": 10.34, "r²SCAN": 10.44, "PBEsol": 11.06, "LDA": 10.39}, {"member": "Ca", "r²SCAN+rVV10": 11.44, "r²SCAN": 11.52, "PBEsol": 12.44, "LDA": 11.76}, {"member": "Cd", "note": "Its own record lists a doubt. In PBEsol and LDA the wurtzite phase's gap is under 0.6 eV, where a functional's error in the gap can weigh heavily on the responses.", "r²SCAN+rVV10": 11.71, "r²SCAN": 11.75, "PBEsol": 13.41, "LDA": 12.55}], "agreement": {"margin": 0.05, "all methods": {"on_each_member's_sign": {"agree": 3, "disagree": 0}, "on_each_pair's_order": {"agree": 3, "disagree": 0}}, "r²SCAN against r²SCAN+rVV10": {"on_each_member's_sign": {"agree": 3, "disagree": 0}, "on_each_pair's_order": {"agree": 3, "disagree": 0}, "mean_difference": 0.0733, "mean_absolute_difference_as_percent_of_the_mean_size": 0.7, "mean_absolute_difference_in_changes_between_members_as_percent_of_their_mean_size": 4.4}, "PBEsol against r²SCAN+rVV10": {"on_each_member's_sign": {"agree": 3, "disagree": 0}, "on_each_pair's_order": {"agree": 3, "disagree": 0}, "mean_difference": 1.14, "mean_absolute_difference_as_percent_of_the_mean_size": 10.2, "mean_absolute_difference_in_changes_between_members_as_percent_of_their_mean_size": 71.5}, "LDA against r²SCAN+rVV10": {"on_each_member's_sign": {"agree": 3, "disagree": 0}, "on_each_pair's_order": {"agree": 3, "disagree": 0}, "mean_difference": 0.403, "mean_absolute_difference_as_percent_of_the_mean_size": 3.6, "mean_absolute_difference_in_changes_between_members_as_percent_of_their_mean_size": 57.7}}}, {"quantity": "the wurtzite phase's e33, in C/m²", "methods_and_checks": ["DFT, for one domain at 0 K, from structures that the learned potential PET-MAD proposed. Each functional has its own relaxations. Against measurements, the constants e of stress-free cells in r²SCAN+rVV10 had errors of +9 to +43% (3 values) in ZnO and its alloys."], "members": [{"member": "Be", "r²SCAN+rVV10": 1.77, "r²SCAN": 1.69, "PBEsol": 1.66, "LDA": 1.72}, {"member": "Ca", "r²SCAN+rVV10": 2.09, "r²SCAN": 2.0, "PBEsol": 2.02, "LDA": 2.11}, {"member": "Cd", "note": "Its own record lists a doubt. In PBEsol and LDA the wurtzite phase's gap is under 0.6 eV, where a functional's error in the gap can weigh heavily on the responses.", "r²SCAN+rVV10": 2.03, "r²SCAN": 1.94, "PBEsol": 1.88, "LDA": 1.97}], "agreement": {"margin": 0.015, "all methods": {"on_each_member's_sign": {"agree": 3, "disagree": 0}, "on_each_pair's_order": {"agree": 3, "disagree": 0}}, "r²SCAN against r²SCAN+rVV10": {"on_each_member's_sign": {"agree": 3, "disagree": 0}, "on_each_pair's_order": {"agree": 3, "disagree": 0}, "mean_difference": -0.0867, "mean_absolute_difference_as_percent_of_the_mean_size": 4.4, "mean_absolute_difference_in_changes_between_members_as_percent_of_their_mean_size": 3.1}, "PBEsol against r²SCAN+rVV10": {"on_each_member's_sign": {"agree": 3, "disagree": 0}, "on_each_pair's_order": {"agree": 3, "disagree": 0}, "mean_difference": -0.11, "mean_absolute_difference_as_percent_of_the_mean_size": 5.6, "mean_absolute_difference_in_changes_between_members_as_percent_of_their_mean_size": 25.0}, "LDA against r²SCAN+rVV10": {"on_each_member's_sign": {"agree": 3, "disagree": 0}, "on_each_pair's_order": {"agree": 3, "disagree": 0}, "mean_difference": -0.03, "mean_absolute_difference_as_percent_of_the_mean_size": 2.2, "mean_absolute_difference_in_changes_between_members_as_percent_of_their_mean_size": 25.0}}}, {"quantity": "the wurtzite phase's d33 with its plane clamped, in pm/V", "methods_and_checks": ["DFT, for one domain at 0 K, from structures that the learned potential PET-MAD proposed. Each functional has its own relaxations. Against measurements, the constants d of stress-free cells in r²SCAN+rVV10 had errors of +71 to +122% (2 values) in ZnO and its alloys."], "members": [{"member": "Be", "r²SCAN+rVV10": 8.86, "r²SCAN": 8.53, "PBEsol": 8.45, "LDA": 8.04}, {"member": "Ca", "r²SCAN+rVV10": 18.06, "r²SCAN": 17.04, "PBEsol": 17.7, "LDA": 16.97}, {"member": "Cd", "note": "Its own record lists a doubt. In PBEsol and LDA the wurtzite phase's gap is under 0.6 eV, where a functional's error in the gap can weigh heavily on the responses.", "r²SCAN+rVV10": 15.86, "r²SCAN": 15.03, "PBEsol": 14.55, "LDA": 13.83}], "agreement": {"margin": 0.05, "all methods": {"on_each_member's_sign": {"agree": 3, "disagree": 0}, "on_each_pair's_order": {"agree": 3, "disagree": 0}}, "r²SCAN against r²SCAN+rVV10": {"on_each_member's_sign": {"agree": 3, "disagree": 0}, "on_each_pair's_order": {"agree": 3, "disagree": 0}, "mean_difference": -0.727, "mean_absolute_difference_as_percent_of_the_mean_size": 5.1, "mean_absolute_difference_in_changes_between_members_as_percent_of_their_mean_size": 7.5}, "PBEsol against r²SCAN+rVV10": {"on_each_member's_sign": {"agree": 3, "disagree": 0}, "on_each_pair's_order": {"agree": 3, "disagree": 0}, "mean_difference": -0.693, "mean_absolute_difference_as_percent_of_the_mean_size": 4.9, "mean_absolute_difference_in_changes_between_members_as_percent_of_their_mean_size": 10.3}, "LDA against r²SCAN+rVV10": {"on_each_member's_sign": {"agree": 3, "disagree": 0}, "on_each_pair's_order": {"agree": 3, "disagree": 0}, "mean_difference": -1.31, "mean_absolute_difference_as_percent_of_the_mean_size": 9.2, "mean_absolute_difference_in_changes_between_members_as_percent_of_their_mean_size": 13.2}}}, {"quantity": "the wurtzite phase's thickness coupling kt², in %", "methods_and_checks": ["DFT, for one domain at 0 K, from structures that the learned potential PET-MAD proposed. Each functional has its own relaxations. This quantity wasn't checked against measurements in ZnO."], "members": [{"member": "Be", "r²SCAN+rVV10": 14.6, "r²SCAN": 13.5, "PBEsol": 12.5, "LDA": 13.1}, {"member": "Ca", "r²SCAN+rVV10": 27.1, "r²SCAN": 25.0, "PBEsol": 24.5, "LDA": 25.5}, {"member": "Cd", "note": "Its own record lists a doubt. In PBEsol and LDA the wurtzite phase's gap is under 0.6 eV, where a functional's error in the gap can weigh heavily on the responses.", "r²SCAN+rVV10": 23.7, "r²SCAN": 21.9, "PBEsol": 18.8, "LDA": 19.7}], "agreement": {"margin": 0.15, "all methods": {"on_each_member's_sign": {"agree": 3, "disagree": 0}, "on_each_pair's_order": {"agree": 3, "disagree": 0}}, "r²SCAN against r²SCAN+rVV10": {"on_each_member's_sign": {"agree": 3, "disagree": 0}, "on_each_pair's_order": {"agree": 3, "disagree": 0}, "mean_difference": -1.67, "mean_absolute_difference_as_percent_of_the_mean_size": 7.6, "mean_absolute_difference_in_changes_between_members_as_percent_of_their_mean_size": 8.0}, "PBEsol against r²SCAN+rVV10": {"on_each_member's_sign": {"agree": 3, "disagree": 0}, "on_each_pair's_order": {"agree": 3, "disagree": 0}, "mean_difference": -3.2, "mean_absolute_difference_as_percent_of_the_mean_size": 14.7, "mean_absolute_difference_in_changes_between_members_as_percent_of_their_mean_size": 22.4}, "LDA against r²SCAN+rVV10": {"on_each_member's_sign": {"agree": 3, "disagree": 0}, "on_each_pair's_order": {"agree": 3, "disagree": 0}, "mean_difference": -2.37, "mean_absolute_difference_as_percent_of_the_mean_size": 10.9, "mean_absolute_difference_in_changes_between_members_as_percent_of_their_mean_size": 20.0}}}, {"quantity": "the wurtzite phase's C33, in GPa", "methods_and_checks": ["DFT, for one domain at 0 K, from structures that the learned potential PET-MAD proposed. Each functional has its own relaxations. Against measurements, the stiffness of stress-free cells in r²SCAN+rVV10 had errors of −19 to +14% (5 values) in ZnO and its alloys."], "members": [{"member": "Be", "r²SCAN+rVV10": 199.0, "r²SCAN": 199.0, "PBEsol": 196.0, "LDA": 214.0}, {"member": "Ca", "r²SCAN+rVV10": 116.0, "r²SCAN": 117.0, "PBEsol": 114.0, "LDA": 124.0}, {"member": "Cd", "note": "Its own record lists a doubt. In PBEsol and LDA the wurtzite phase's gap is under 0.6 eV, where a functional's error in the gap can weigh heavily on the responses.", "r²SCAN+rVV10": 128.0, "r²SCAN": 129.0, "PBEsol": 130.0, "LDA": 142.0}], "agreement": {"margin": 1.5, "all methods": {"on_each_member's_sign": {"agree": 3, "disagree": 0}, "on_each_pair's_order": {"agree": 3, "disagree": 0}}, "r²SCAN against r²SCAN+rVV10": {"on_each_member's_sign": {"agree": 3, "disagree": 0}, "on_each_pair's_order": {"agree": 3, "disagree": 0}, "mean_difference": 0.667, "mean_absolute_difference_as_percent_of_the_mean_size": 0.5, "mean_absolute_difference_in_changes_between_members_as_percent_of_their_mean_size": 1.2}, "PBEsol against r²SCAN+rVV10": {"on_each_member's_sign": {"agree": 3, "disagree": 0}, "on_each_pair's_order": {"agree": 3, "disagree": 0}, "mean_difference": -1.0, "mean_absolute_difference_as_percent_of_the_mean_size": 1.6, "mean_absolute_difference_in_changes_between_members_as_percent_of_their_mean_size": 6.0}, "LDA against r²SCAN+rVV10": {"on_each_member's_sign": {"agree": 3, "disagree": 0}, "on_each_pair's_order": {"agree": 3, "disagree": 0}, "mean_difference": 12.3, "mean_absolute_difference_as_percent_of_the_mean_size": 8.4, "mean_absolute_difference_in_changes_between_members_as_percent_of_their_mean_size": 8.4}}}]}